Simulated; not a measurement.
{"formula": "InP", "crystal": "InP", "space_group": "F-43m", "property": "how much a point defect lowers the lattice thermal conductivity", "of": {"defect": "Ca on In's site", "site": "4a (0, 0, 0)", "charge": -1, "unpaired_electrons": 0, "guest's_distance_from_that_site_in_r²SCAN_Å": 0.0, "masses_amu": {"Ca": 40.1, "In": 114.8}, "1e20_per_cm3_as_percent_of_the_atoms": 0.26}, "series": ["Defects on In's site in InP, at a charge of −1, as scatterers of heat", "Ca on In's site in InP, at each charge, as a scatterer of heat", "Ca on In's site in different crystals, at a charge of −1, as a scatterer of heat"], "method": {"programs": "VASP 6.6.1 for the forces, phono3py 4.13 for three-phonon scattering and the Boltzmann equation, FourPhonon 1.3 for four-phonon scattering, and our own scripts for the sum over the three lowest branches, isotope scattering (by Tamura's formula), relaxations, force constants and T-matrix", "steps": ["The defect's spin and starting structure were taken from a separate search of ours in VASP, among several structures.", "It was relaxed in r²SCAN in supercells of 64 and 216 sites, and from r²SCAN's structure in HSE06 and in PBEsol in 64, each at that method's own lattice constants, in a uniform background charge. Since one k-point can distort a defect in the small supercell, r²SCAN relaxed it there with 4 symmetric ones, and the force that one alone then leaves was taken out of the other two methods' relaxations. Its distances and stretching constants are given for the large supercell in r²SCAN, and for the small one in the other two.", "In each of those, force constants were calculated for the guest and its first neighbours, and for any far-moved or spin-bearing atoms and their neighbours, by moves of ±0.02 Å, with symmetry used for equivalent atoms. In r²SCAN's small supercell that was done for the nearest 17 atoms, out to about the second neighbours, and every method takes the outer ones' part from there. HSE06 and PBEsol take the change from the small supercell to the large one from r²SCAN. Further out, to about 12 Å, the change in the force constants comes from the defect's strain and the pure crystal's third-order constants.", "Each phonon's rate of scattering is the T-matrix's, which holds to all orders for one defect in an endless crystal (after Mingo and others, 2010). It's averaged over the defect's orientations, multiplied by the concentration, and added to the phonon's other rates. A rate that is given for a frequency is a weighted mean over the phonons within about 12% of it, each scaled to it as the fourth power (or within about 20% and as the square, for the pure crystal's). So near a sharp resonance it can be far from the rate at that very frequency. Mass and bonds interfere, so their separate parts don't add up to the whole. A resonance here is a frequency at which one scattering channel's phase shift rises through an odd multiple of π/2, where that channel scatters as strongly as it can. It may be sharp or very broad, and is counted only if the shift goes on by at least 0.1π before it falls back. The shifts are found with the crystal's spectrum smoothed over about 0.2% of its highest frequency, so a resonance that needs a sharper feature of that spectrum, such as a flat band's edge, isn't counted. In 200 tests on coarser grids of frequencies and wavevectors, 96% gave the same result within 3%. In the others the lowest resonance moved by up to 60%, or was found on only one grid.", "The pure crystal was relaxed in each method, at 0 K and with no thermal expansion. HSE06's was relaxed in r²SCAN with the hybrid's change in the forces and stress added, as found in a supercell of 64 atoms.", "Its harmonic force constants come from moving each atom by ±0.02 Å, in r²SCAN in a supercell of 216 atoms. HSE06's and PBEsol's are those, plus the method's own difference from r²SCAN in 64 atoms. Each supercell has one k-point, away from Γ, and a cutoff of 420 eV. The host's In has its d shell in the PAW core. The dipoles' long-range part has VASP's Born charges in PBEsol, and the electronic permittivity in r²SCAN from our DFT code. It's multiplied by 1.01 in HSE06 and 0.87 in PBEsol, as fitted to their distant force constants.", "Its third- and fourth-order constants were fitted to the forces in small, randomly shaken supercells, in r²SCAN and in PBEsol. HSE06 has no fit of its own. It takes r²SCAN's, with the third order multiplied by 1.04, the ratio of the two methods' cubic forces in one shaken supercell.", "The conductivity is the lattice's alone, with three-phonon, four-phonon and natural isotope scattering, and is a mean over directions unless one is named. Relaxation times were summed over a mesh of 29,791 wavevectors, except in the three lowest branches, which our own script summed over 6,000 distinct ones that crowd towards Γ. There the three- and four-phonon rates are interpolated, with the three-phonon ones near Γ calculated on meshes two and four times as fine. For longer waves than were calculated, both are taken to fall as the square of the frequency. What the full solution of the Boltzmann equation adds to the relaxation times' result was taken from a mesh of 9,261 wavevectors, and the tunnelling between branches was added."], "known_error": "This method missed our pass mark against measurements at 300 K. For 11 impurities that give few free carriers, r²SCAN's added thermal resistivity is typically off by a factor of 1.6, either way, where the mark was 1.5. The worst three are off by 2.5 to 3, and the conductivity itself typically by 22%. Of 21 pairs of their samples that differ clearly, 15 are in the right order. A twelfth impurity gave no result. It's much worse for dopants that give free carriers. For five in Si, 3C-SiC and GaN, the measured added resistivity is typically four times r²SCAN's, and can be far more, probably because the carriers' own scattering is left out. So these values aren't those of a crystal with that many free carriers. The change in the force constants is cut off beyond the nearest atoms, in every method alike. Against r²SCAN's own forces for a frozen sound wave, on ten dopants, that put the bonds' part of the scattering off by about 10% in the middle of the acoustic band, and by a typical factor of 1.5 (2.7 at worst) at the lowest frequencies tested, either way. Against published calculations of 12 defects, r²SCAN's added resistivity is within 40% for nine. For three shallow dopants it's about two to four times smaller than theirs, which we haven't explained."}, "results": {"r²SCAN": {"mean_conductivity_at_300_K_without_free_carriers_W_per_m_K": {"pure": 63.4, "1e17 per cm³": 63.0, "1e18 per cm³": 59.6, "1e19 per cm³": 43.8, "1e20 per cm³": 22.4, "1e21 per cm³": 8.61}, "defects_per_cm3_that_lower_it_by": {"a tenth": 1.8e+18, "half": 3.4e+19}, "with_1e20_defects_per_cm3": {"fall_at_300_K_percent": 65, "added_thermal_resistivity_at_300_K_m_K_per_kW": 29, "conductivity_at_300_K_with_part_of_the_scattering_W_per_m_K": {"the change of mass alone": 38.1, "the change of the bonds alone": 23.9}, "other_conductivities_W_per_m_K": {"at 200 K": {"pure": 114, "with_defects": 30.8}, "at 400 K": {"pure": 41.8, "with_defects": 17.8}, "at 600 K": {"pure": 23.1, "with_defects": 12.5}, "with boundaries that limit free paths to 20 nm, at 300 K": {"pure": 5.05, "with_defects": 3.79}, "with boundaries that limit free paths to 100 nm, at 300 K": {"pure": 14.2, "with_defects": 7.88}, "with boundaries that limit free paths to 1000 nm, at 300 K": {"pure": 36.9, "with_defects": 13.7}}, "below_which_half_of_the_heat_is_carried_by_relaxation_times_at_300_K": {"frequency_THz": {"pure": 1.5}, "free_path_nm": {"pure": 620}}, "mean_scattering_rates_of_phonons_at_300_K_per_ns": {"0.5 THz": {"by_the_defects": 0.16, "by_their_mass_alone": 0.021, "by_their_bonds_alone": 0.15, "in_the_pure_crystal": 1.2}, "1 THz": {"by_the_defects": 4.0, "by_their_mass_alone": 0.39, "by_their_bonds_alone": 5.0, "in_the_pure_crystal": 5.0}, "1.5 THz": {"by_the_defects": 52, "by_their_mass_alone": 2.8, "by_their_bonds_alone": 120, "in_the_pure_crystal": 5.9}, "2 THz": {"by_the_defects": 49, "by_their_mass_alone": 15, "by_their_bonds_alone": 55, "in_the_pure_crystal": 20}}}, "lowest_resonance": "none up to 3.2 THz, below which over 90% of the pure crystal's heat is carried", "the_guest's_neighbours": [{"to": "4 P", "distance_Å": 2.73, "stretching_constant_eV_per_Å2": 4.8}], "In's_neighbours_in_the_pure_crystal": [{"to": "4 P", "distance_Å": 2.58, "stretching_constant_eV_per_Å2": 5.6}], "principal_stiffnesses_against_moving_that_atom_alone_eV_per_Å2": {"Ca": [7.1, 7.1, 7.1], "In in the pure crystal": [9.1, 9.1, 9.1]}}, "HSE06": {"mean_conductivity_at_300_K_without_free_carriers_W_per_m_K": {"pure": 70.2, "1e17 per cm³": 69.7, "1e18 per cm³": 66.0, "1e19 per cm³": 48.7, "1e20 per cm³": 24.8, "1e21 per cm³": 9.35}, "defects_per_cm3_that_lower_it_by": {"a tenth": 1.9e+18, "half": 3.5e+19}, "with_1e20_defects_per_cm3": {"fall_at_300_K_percent": 65, "added_thermal_resistivity_at_300_K_m_K_per_kW": 26, "conductivity_at_300_K_with_part_of_the_scattering_W_per_m_K": {"the change of mass alone": 41.7, "the change of the bonds alone": 26.5}, "other_conductivities_W_per_m_K": {"at 200 K": {"pure": 124, "with_defects": 34.0}, "at 400 K": {"pure": 46.4, "with_defects": 19.7}, "at 600 K": {"pure": 26.5, "with_defects": 14.0}, "with boundaries that limit free paths to 20 nm, at 300 K": {"pure": 5.17, "with_defects": 3.92}, "with boundaries that limit free paths to 100 nm, at 300 K": {"pure": 14.8, "with_defects": 8.4}, "with boundaries that limit free paths to 1000 nm, at 300 K": {"pure": 39.8, "with_defects": 15.1}}, "below_which_half_of_the_heat_is_carried_by_relaxation_times_at_300_K": {"frequency_THz": {"pure": 1.6}, "free_path_nm": {"pure": 690}}, "mean_scattering_rates_of_phonons_at_300_K_per_ns": {"0.5 THz": {"by_the_defects": 0.13, "by_their_mass_alone": 0.019, "by_their_bonds_alone": 0.12, "in_the_pure_crystal": 1.1}, "1 THz": {"by_the_defects": 3.1, "by_their_mass_alone": 0.34, "by_their_bonds_alone": 3.7, "in_the_pure_crystal": 4.9}, "1.5 THz": {"by_the_defects": 38, "by_their_mass_alone": 2.3, "by_their_bonds_alone": 120, "in_the_pure_crystal": 4.6}, "2 THz": {"by_the_defects": 53, "by_their_mass_alone": 11, "by_their_bonds_alone": 61, "in_the_pure_crystal": 17}}}, "lowest_resonance": "none up to 3.5 THz, below which over 90% of the pure crystal's heat is carried", "the_guest's_neighbours": [{"to": "4 P", "distance_Å": 2.72, "stretching_constant_eV_per_Å2": 5.0}], "In's_neighbours_in_the_pure_crystal": [{"to": "4 P", "distance_Å": 2.56, "stretching_constant_eV_per_Å2": 5.8}], "principal_stiffnesses_against_moving_that_atom_alone_eV_per_Å2": {"Ca": [7.1, 7.1, 7.1], "In in the pure crystal": [9.4, 9.4, 9.4]}}, "PBEsol": {"mean_conductivity_at_300_K_without_free_carriers_W_per_m_K": {"pure": 52.4, "1e17 per cm³": 52.0, "1e18 per cm³": 48.8, "1e19 per cm³": 35.5, "1e20 per cm³": 18.7, "1e21 per cm³": 7.68}, "defects_per_cm3_that_lower_it_by": {"a tenth": 1.5e+18, "half": 3.3e+19}, "with_1e20_defects_per_cm3": {"fall_at_300_K_percent": 64, "added_thermal_resistivity_at_300_K_m_K_per_kW": 34, "conductivity_at_300_K_with_part_of_the_scattering_W_per_m_K": {"the change of mass alone": 33.3, "the change of the bonds alone": 19.9}, "other_conductivities_W_per_m_K": {"at 200 K": {"pure": 97.6, "with_defects": 26.2}, "at 400 K": {"pure": 34.2, "with_defects": 14.7}, "at 600 K": {"pure": 18.5, "with_defects": 10.1}, "with boundaries that limit free paths to 20 nm, at 300 K": {"pure": 4.65, "with_defects": 3.44}, "with boundaries that limit free paths to 100 nm, at 300 K": {"pure": 12.4, "with_defects": 6.75}, "with boundaries that limit free paths to 1000 nm, at 300 K": {"pure": 30.6, "with_defects": 11.2}}, "below_which_half_of_the_heat_is_carried_by_relaxation_times_at_300_K": {"frequency_THz": {"pure": 1.4}, "free_path_nm": {"pure": 630}}, "mean_scattering_rates_of_phonons_at_300_K_per_ns": {"0.5 THz": {"by_the_defects": 0.25, "by_their_mass_alone": 0.024, "by_their_bonds_alone": 0.24, "in_the_pure_crystal": 1.5}, "1 THz": {"by_the_defects": 7.5, "by_their_mass_alone": 0.48, "by_their_bonds_alone": 12, "in_the_pure_crystal": 4.5}, "1.5 THz": {"by_the_defects": 83, "by_their_mass_alone": 3.9, "by_their_bonds_alone": 93, "in_the_pure_crystal": 9.6}, "2 THz": {"by_the_defects": 42, "by_their_mass_alone": 24, "by_their_bonds_alone": 45, "in_the_pure_crystal": 27}}}, "lowest_resonance": "none up to 2.9 THz, below which over 90% of the pure crystal's heat is carried", "the_guest's_neighbours": [{"to": "4 P", "distance_Å": 2.7, "stretching_constant_eV_per_Å2": 4.9}], "In's_neighbours_in_the_pure_crystal": [{"to": "4 P", "distance_Å": 2.57, "stretching_constant_eV_per_Å2": 5.6}], "principal_stiffnesses_against_moving_that_atom_alone_eV_per_Å2": {"Ca": [6.8, 6.8, 6.8], "In in the pure crystal": [8.9, 8.9, 8.9]}}}, "agreement": "At 300 K, 1e20 of these defects per cm³ lower the mean conductivity by 65% in r²SCAN, 65% in HSE06 and 64% in PBEsol. So the methods roughly agree on the added resistivity, whose largest value is 1.32 times the smallest. Beside that of the In that it replaces, the guest's mean stiffness is 22% lower in r²SCAN, 24% lower in HSE06 and 23% lower in PBEsol. In every method the change of the bonds alone scatters more than that of mass. None of them has a resonance in the range that was searched.", "structure": {"host": {"cell_in_Å": {"r²SCAN": {"a": 5.947}, "HSE06": {"a": 5.922}, "PBEsol": {"a": 5.932}}, "sites_in_r²SCAN": [["In", "4a", 0.0, 0.0, 0.0], ["P", "4c", 0.25, 0.25, 0.25]], "starting_structure": "a measured one from the Crystallography Open Database"}, "the_guest's_place_in_r²SCAN_as_fractions_of_the_cell": [0.0, 0.0, 0.0], "nearby_atoms_in_r²SCAN_in_Å_from_the_guest_with_x_along_a_and_y_in_the_plane_of_a_and_b": [["Ca", 0.0, 0.0, 0.0], ["P", 1.57, 1.58, 1.58], ["P", -1.58, -1.58, 1.58], ["P", -1.58, 1.57, -1.57], ["P", 1.57, -1.58, -1.58], ["In", 2.99, 2.99, 0.04], ["In", -0.04, 2.99, -2.99], ["In", 2.99, -0.04, -2.99], ["In", -3.0, -3.0, 0.04], ["In", -3.0, 0.03, -2.99], ["In", 2.99, 0.03, 3.0], ["In", -0.04, -3.0, 3.0], ["In", 2.99, -3.0, -0.03], ["In", 0.03, -3.0, -2.99], ["In", -3.0, 2.99, -0.03], ["In", -3.0, -0.04, 3.0], ["In", 0.03, 2.99, 3.0]]}, "notes": {"on all the methods": ["These values are for this defect alone, spread at random, with no clusters or precipitates. The higher concentrations may be far more than the crystal can dissolve.", "A charged defect comes with free carriers or with other defects that balance its charge, and their own scattering is left out, as is any heat that carriers conduct. For a shallow dopant, the free carriers can scatter more than the dopant does.", "The charge's pull on the ions is included only within the supercell. In 16 tests in r²SCAN, carrying it on to 11 Å by Coulomb's law typically raised the added resistivity by about 10% (from −4 to +21%), so it's probably a little low here, unless other charges screen that pull. The rates at the lowest frequencies typically rose by half, and at most nearly threefold, while some others fell. In 56 more tests it moved the lowest resonance by over 10% in about a tenth, and at most by a factor of two.", "Spin–orbit coupling is left out.", "In r²SCAN, the added resistivity at 1e20 per cm³ changes by 2% without the finest mesh of wavevectors, by relaxation times, and by 4.9% if the second neighbours' own force constants come from the strain alone.", "The pure crystal's own force constants and scattering rates were calculated once beforehand, in 161 core-hours, which the runs below leave out.", "VASP prints its BRMIX warning once in a charged cell's first, rough run, since that starts from neutral atoms' density. That one is harmless."]}, "run_times": ["r²SCAN relaxation in VASP, 2 runs (64 to 216 atoms): 377 to 953 s each on 32 vCPUs (AMD EPYC, Intel Xeon).", "r²SCAN relaxation in VASP (64 atoms): 46 s on 16 vCPUs (AMD EPYC).", "r²SCAN force constants in VASP (64 atoms): 680 s on 16 vCPUs (Intel Xeon).", "the change in the force constants, and the supercell's stability, 4 runs: 1 to 2 s each on 4 vCPUs (AMD EPYC).", "r²SCAN force constants in VASP, 2 runs (216 atoms): 1,407 to 1,455 s each on 32 vCPUs (AMD EPYC).", "the T-matrix, and the Boltzmann equation in phono3py, 3 runs: 271 to 429 s each on 16 vCPUs (AMD EPYC).", "the scattering's phase shifts, for any resonances, 3 runs: 84 to 97 s each on 16 vCPUs (AMD EPYC).", "HSE06 relaxation in VASP (64 atoms): 414 s on 16 vCPUs (Intel Xeon).", "HSE06 force constants in VASP (64 atoms): 1,474 s on 16 vCPUs (AMD EPYC).", "PBEsol relaxation in VASP (64 atoms): 122 s on 16 vCPUs (AMD EPYC).", "PBEsol force constants in VASP (64 atoms): 215 s on 16 vCPUs (Intel Xeon)."]}